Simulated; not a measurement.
{"material": "amorphous P₀.₇Al₀.₃O₂.₂ on GaN", "family": "amorphous insulators on GaN and silicon carbide", "design": {"channel": "GaN", "host": "P", "guest": "Al", "share": 0.3, "nitrogen": 0}, "what": "one periodic stack of amorphous P₀.₇Al₀.₃O₂.₂ and GaN(0001), with two interfaces", "formula": "Al11Ga120H18N120O88P25", "method": "Quenched from the melt with the learned potential PET-MAD, and partly relaxed in r²SCAN with the channel's inner planes held. The barriers use this stack's line-up, HSE06 edges for the channel, and dielectric-dependent PBE0 edges for the vibrating glass. The channel is two mirrored halves, whose backs are capped with hydrogen and face each other across a gap.", "check_against_measurements": {"summary": "Barriers for holes were compared with 18 photoemission values from three groups, mostly of simple oxides on GaN. A change of insulator within one group's values was 0.63 eV off, against 1.03 eV for predicting no change, but among the metal oxides alone it was hardly better than predicting no change. Barriers for electrons failed the same check (1.6 eV off, no better than no change), and oxynitrides, the interface's own dipole and the other properties are unchecked.", "properties": {"barrier for holes": {"bar": "missed, with an error in a change of 0.63 eV, where 0.5 was allowed and predicting no change gives 1.03", "least_change_taken_as_resolved": "0.65 eV"}}, "failed": {"barrier for electrons": "an error in a change of 1.63 eV, against a bar of 0.50 and 1.60 for predicting no change"}}, "known_limit": "Against 12 measured cases on GaN and SiC, ten of this method's conduction edges were within about 0.8 eV, as often high as low. MgO's was about 3 eV too low, and that of an oxide of Al and Ti 1.5 eV too high. So a change in the barrier for electrons between insulators was no better than predicting none.", "caveats": ["By our own rule, a cell is partly crystallised if its cations' strongest Bragg peak is over half a perfect crystal's. Glassy ones have 0.15 to 0.4 of it, and some lie between.", "The hybrid's gaps of these glasses can miss those of real films by about 2 eV either way. Silica's is 9.9 eV against a measured 8.9 (Afanas'ev and Stesmans, 2000), and MgO's barriers on GaN are 2.3 eV for holes and 0.1 for electrons, against a measured 1.2 and 2.8 (Supardan and colleagues, 2019)."], "quench_ps": 13.8, "partly_crystallised": false, "strongest_bragg_peak_of_the_cations": 0.214, "barriers_ev": {"electrons": 4.855, "holes": 1.135}, "r2scan_gap_at_one_k_point_ev": 0.699, "largest_force_left_ev_angstrom": 0.673, "structure_from_learned_potential": {"lattice_angstrom": [[9.567, 5.524, 0.0], [-9.567, 5.524, 0.0], [0.0, 0.0, 46.962]], "sites_fractional": [["Ga", 0.0021, 0.4953, 0.5947], ["Ga", 0.1678, 0.8323, 0.5968], ["Ga", 0.9992, 0.9957, 0.5979], ["Ga", 0.1712, 0.3317, 0.5981], ["Ga", 0.3323, 0.6657, 0.5958], ["Ga", 0.3341, 0.1634, 0.5955], ["Ga", 0.4984, 0.5007, 0.5971], ["Ga", 0.6698, 0.8457, 0.5979], ["Ga", 0.4992, 0.9954, 0.5955], ["Ga", 0.6638, 0.33, 0.5956], ["Ga", 0.8297, 0.6567, 0.5993], ["Ga", 0.8225, 0.1524, 0.6014], ["N", 0.1657, 0.6662, 0.5831], ["N", 0.3322, 0.997, 0.5817], ["N", 0.1657, 0.1624, 0.5844], ["N", 0.3321, 0.4991, 0.5832], ["N", 0.4981, 0.8294, 0.5825], ["N", 0.4979, 0.3341, 0.5831], ["N", 0.6683, 0.6712, 0.5864], ["N", 0.8407, 0.0023, 0.5829], ["N", 0.6661, 0.1639, 0.5841], ["N", 0.8335, 0.4959, 0.5832], ["N", 0.9958, 0.8259, 0.5855], ["N", 0.9997, 0.3241, 0.5848], ["Ga", 0.1668, 0.6672, 0.5417], ["Ga", 0.3332, 0.9995, 0.5412], ["Ga", 0.1659, 0.1659, 0.5424], ["Ga", 0.3327, 0.4995, 0.5419], ["Ga", 0.5, 0.8328, 0.5416], ["Ga", 0.4995, 0.3334, 0.5417], ["Ga", 0.6674, 0.6681, 0.5432], ["Ga", 0.8347, 0.0013, 0.5421], ["Ga", 0.6677, 0.1662, 0.5423], ["Ga", 0.8335, 0.5, 0.5418], ["Ga", 0.9992, 0.8323, 0.5429], ["Ga", 0.9997, 0.3304, 0.543], ["N", 0.0, 0.5, 0.5285], ["N", 0.1667, 0.8333, 0.5285], ["N", 0.0, 0.0, 0.5285], ["N", 0.1667, 0.3333, 0.5285], ["N", 0.3333, 0.6667, 0.5285], ["N", 0.3333, 0.1667, 0.5285], ["N", 0.5, 0.5, 0.5285], ["N", 0.6667, 0.8333, 0.5285], ["N", 0.5, 0.0, 0.5285], ["N", 0.6667, 0.3333, 0.5285], ["N", 0.8333, 0.6667, 0.5285], ["N", 0.8333, 0.1667, 0.5285], ["Ga", 0.0, 0.5, 0.4868], ["Ga", 0.1667, 0.8333, 0.4868], ["Ga", 0.0, 0.0, 0.4868], ["Ga", 0.1667, 0.3333, 0.4868], ["Ga", 0.3333, 0.6667, 0.4868], ["Ga", 0.3333, 0.1667, 0.4868], ["Ga", 0.5, 0.5, 0.4868], ["Ga", 0.6667, 0.8333, 0.4868], ["Ga", 0.5, 0.0, 0.4868], ["Ga", 0.6667, 0.3333, 0.4868], ["Ga", 0.8333, 0.6667, 0.4868], ["Ga", 0.8333, 0.1667, 0.4868], ["N", 0.1667, 0.6667, 0.4732], ["N", 0.3333, 1.0, 0.4732], ["N", 0.1667, 0.1667, 0.4732], ["N", 0.3333, 0.5, 0.4732], ["N", 0.5, 0.8333, 0.4732], ["N", 0.5, 0.3333, 0.4732], ["N", 0.6667, 0.6667, 0.4732], ["N", 0.8333, 1.0, 0.4732], ["N", 0.6667, 0.1667, 0.4732], ["N", 0.8333, 0.5, 0.4732], ["N", 0.0, 0.8333, 0.4732], ["N", 1.0, 0.3333, 0.4732], ["Ga", 0.1667, 0.6667, 0.4315], ["Ga", 0.3333, 1.0, 0.4315], ["Ga", 0.1667, 0.1667, 0.4315], ["Ga", 0.3333, 0.5, 0.4315], ["Ga", 0.5, 0.8333, 0.4315], ["Ga", 0.5, 0.3333, 0.4315], ["Ga", 0.6667, 0.6667, 0.4315], ["Ga", 0.8333, 1.0, 0.4315], ["Ga", 0.6667, 0.1667, 0.4315], ["Ga", 0.8333, 0.5, 0.4315], ["Ga", 0.0, 0.8333, 0.4315], ["Ga", 1.0, 0.3333, 0.4315], ["N", 0.0, 0.5, 0.4179], ["N", 0.1667, 0.8333, 0.4179], ["N", 0.0, 0.0, 0.4179], ["N", 0.1667, 0.3333, 0.4179], ["N", 0.3333, 0.6667, 0.4179], ["N", 0.3333, 0.1667, 0.4179], ["N", 0.5, 0.5, 0.4179], ["N", 0.6667, 0.8333, 0.4179], ["N", 0.5, 0.0, 0.4179], ["N", 0.6667, 0.3333, 0.4179], ["N", 0.8333, 0.6667, 0.4179], ["N", 0.8333, 0.1667, 0.4179], ["Ga", 0.0, 0.5, 0.3762], ["Ga", 0.1667, 0.8333, 0.3762], ["Ga", 0.0, 0.0, 0.3762], ["Ga", 0.1667, 0.3333, 0.3762], ["Ga", 0.3333, 0.6667, 0.3762], ["Ga", 0.3333, 0.1667, 0.3762], ["Ga", 0.5, 0.5, 0.3762], ["Ga", 0.6667, 0.8333, 0.3762], ["Ga", 0.5, 0.0, 0.3762], ["Ga", 0.6667, 0.3333, 0.3762], ["Ga", 0.8333, 0.6667, 0.3762], ["Ga", 0.8333, 0.1667, 0.3762], ["N", 0.1667, 0.6667, 0.3626], ["N", 0.3333, 1.0, 0.3626], ["N", 0.1667, 0.1667, 0.3626], ["N", 0.3333, 0.5, 0.3626], ["N", 0.5, 0.8333, 0.3626], ["N", 0.5, 0.3333, 0.3626], ["N", 0.6667, 0.6667, 0.3626], ["N", 0.8333, 1.0, 0.3626], ["N", 0.6667, 0.1667, 0.3626], ["N", 0.8333, 0.5, 0.3626], ["N", 0.0, 0.8333, 0.3626], ["N", 1.0, 0.3333, 0.3626], ["H", 0.3333, 1.0, 0.3409], ["H", 0.1667, 0.1667, 0.3409], ["H", 0.3333, 0.5, 0.3409], ["H", 0.5, 0.8333, 0.3409], ["H", 0.6667, 0.6667, 0.3409], ["H", 0.6667, 0.1667, 0.3409], ["H", 0.8333, 0.5, 0.3409], ["H", 0.0, 0.8333, 0.3409], ["H", 1.0, 0.3333, 0.3409], ["Ga", 0.0028, 0.5017, 0.0025], ["Ga", 0.1704, 0.8421, 0.0029], ["Ga", 0.0009, 0.0046, 0.0013], ["Ga", 0.1702, 0.3361, 0.9996], ["Ga", 0.3297, 0.6687, 0.0009], ["Ga", 0.3366, 0.1685, 0.0004], ["Ga", 0.5016, 0.4999, 0.9991], ["Ga", 0.6711, 0.8394, 0.0002], ["Ga", 0.5022, 0.0022, 0.0023], ["Ga", 0.6651, 0.3316, 0.0002], ["Ga", 0.8456, 0.6746, 0.997], ["Ga", 0.836, 0.1705, 0.0038], ["N", 0.1661, 0.6722, 0.0151], ["N", 0.3369, 0.0039, 0.0155], ["N", 0.1699, 0.168, 0.0134], ["N", 0.3388, 0.5062, 0.0133], ["N", 0.501, 0.833, 0.0129], ["N", 0.5019, 0.3367, 0.0141], ["N", 0.6733, 0.67, 0.0104], ["N", 0.8342, 0.0016, 0.0157], ["N", 0.6691, 0.1693, 0.0152], ["N", 0.8328, 0.5024, 0.0117], ["N", 0.9995, 0.8373, 0.0144], ["N", 0.0046, 0.3364, 0.0148], ["Ga", 0.167, 0.6677, 0.0562], ["Ga", 0.3338, 0.001, 0.0562], ["Ga", 0.1674, 0.1668, 0.0551], ["Ga", 0.3344, 0.5006, 0.055], ["Ga", 0.5003, 0.8332, 0.0552], ["Ga", 0.5001, 0.3337, 0.0553], ["Ga", 0.668, 0.667, 0.0541], ["Ga", 0.8335, 0.9997, 0.0563], ["Ga", 0.6669, 0.1673, 0.0562], ["Ga", 0.8326, 0.5005, 0.0547], ["Ga", 0.9991, 0.8335, 0.0556], ["Ga", 0.0013, 0.3337, 0.056], ["N", 0.0, 0.5, 0.0689], ["N", 0.1667, 0.8333, 0.0689], ["N", 0.0, 0.0, 0.0689], ["N", 0.1667, 0.3333, 0.0689], ["N", 0.3333, 0.6667, 0.0689], ["N", 0.3333, 0.1667, 0.0689], ["N", 0.5, 0.5, 0.0689], ["N", 0.6667, 0.8333, 0.0689], ["N", 0.5, 0.0, 0.0689], ["N", 0.6667, 0.3333, 0.0689], ["N", 0.8333, 0.6667, 0.0689], ["N", 0.8333, 0.1667, 0.0689], ["Ga", 0.0, 0.5, 0.1106], ["Ga", 0.1667, 0.8333, 0.1106], ["Ga", 0.0, 0.0, 0.1106], ["Ga", 0.1667, 0.3333, 0.1106], ["Ga", 0.3333, 0.6667, 0.1106], ["Ga", 0.3333, 0.1667, 0.1106], ["Ga", 0.5, 0.5, 0.1106], ["Ga", 0.6667, 0.8333, 0.1106], ["Ga", 0.5, 0.0, 0.1106], ["Ga", 0.6667, 0.3333, 0.1106], ["Ga", 0.8333, 0.6667, 0.1106], ["Ga", 0.8333, 0.1667, 0.1106], ["N", 0.1667, 0.6667, 0.1242], ["N", 0.3333, 1.0, 0.1242], ["N", 0.1667, 0.1667, 0.1242], ["N", 0.3333, 0.5, 0.1242], ["N", 0.5, 0.8333, 0.1242], ["N", 0.5, 0.3333, 0.1242], ["N", 0.6667, 0.6667, 0.1242], ["N", 0.8333, 1.0, 0.1242], ["N", 0.6667, 0.1667, 0.1242], ["N", 0.8333, 0.5, 0.1242], ["N", 0.0, 0.8333, 0.1242], ["N", 1.0, 0.3333, 0.1242], ["Ga", 0.1667, 0.6667, 0.1659], ["Ga", 0.3333, 1.0, 0.1659], ["Ga", 0.1667, 0.1667, 0.1659], ["Ga", 0.3333, 0.5, 0.1659], ["Ga", 0.5, 0.8333, 0.1659], ["Ga", 0.5, 0.3333, 0.1659], ["Ga", 0.6667, 0.6667, 0.1659], ["Ga", 0.8333, 1.0, 0.1659], ["Ga", 0.6667, 0.1667, 0.1659], ["Ga", 0.8333, 0.5, 0.1659], ["Ga", 0.0, 0.8333, 0.1659], ["Ga", 1.0, 0.3333, 0.1659], ["N", 0.0, 0.5, 0.1795], ["N", 0.1667, 0.8333, 0.1795], ["N", 0.0, 0.0, 0.1795], ["N", 0.1667, 0.3333, 0.1795], ["N", 0.3333, 0.6667, 0.1795], ["N", 0.3333, 0.1667, 0.1795], ["N", 0.5, 0.5, 0.1795], ["N", 0.6667, 0.8333, 0.1795], ["N", 0.5, 0.0, 0.1795], ["N", 0.6667, 0.3333, 0.1795], ["N", 0.8333, 0.6667, 0.1795], ["N", 0.8333, 0.1667, 0.1795], ["Ga", 0.0, 0.5, 0.2212], ["Ga", 0.1667, 0.8333, 0.2212], ["Ga", 0.0, 0.0, 0.2212], ["Ga", 0.1667, 0.3333, 0.2212], ["Ga", 0.3333, 0.6667, 0.2212], ["Ga", 0.3333, 0.1667, 0.2212], ["Ga", 0.5, 0.5, 0.2212], ["Ga", 0.6667, 0.8333, 0.2212], ["Ga", 0.5, 0.0, 0.2212], ["Ga", 0.6667, 0.3333, 0.2212], ["Ga", 0.8333, 0.6667, 0.2212], ["Ga", 0.8333, 0.1667, 0.2212], ["N", 0.1667, 0.6667, 0.2348], ["N", 0.3333, 1.0, 0.2348], ["N", 0.1667, 0.1667, 0.2348], ["N", 0.3333, 0.5, 0.2348], ["N", 0.5, 0.8333, 0.2348], ["N", 0.5, 0.3333, 0.2348], ["N", 0.6667, 0.6667, 0.2348], ["N", 0.8333, 1.0, 0.2348], ["N", 0.6667, 0.1667, 0.2348], ["N", 0.8333, 0.5, 0.2348], ["N", 0.0, 0.8333, 0.2348], ["N", 1.0, 0.3333, 0.2348], ["H", 0.3333, 1.0, 0.2566], ["H", 0.1667, 0.1667, 0.2566], ["H", 0.3333, 0.5, 0.2566], ["H", 0.5, 0.8333, 0.2566], ["H", 0.6667, 0.6667, 0.2566], ["H", 0.6667, 0.1667, 0.2566], ["H", 0.8333, 0.5, 0.2566], ["H", 0.0, 0.8333, 0.2566], ["H", 1.0, 0.3333, 0.2566], ["O", 0.3318, 0.1498, 0.7723], ["O", 0.112, 0.3091, 0.7185], ["O", 0.327, 0.5236, 0.6735], ["Al", 0.0757, 0.2614, 0.7566], ["O", 0.3507, 0.9534, 0.7903], ["P", 0.659, 0.453, 0.7639], ["O", 0.377, 0.1682, 0.962], ["O", 0.6429, 0.4634, 0.6787], ["O", 0.2721, 0.7137, 0.6843], ["O", 0.7343, 0.5465, 0.8602], ["Al", 0.6521, 0.9401, 0.6643], ["O", 0.1296, 0.2655, 0.8421], ["O", 0.5222, 0.4787, 0.9601], ["O", 0.8522, 0.5054, 0.9071], ["O", 0.5237, 0.1958, 0.7072], ["Al", 0.5136, 0.3539, 0.7052], ["O", 0.5939, 0.0412, 0.6823], ["O", 0.4816, 0.5044, 0.6363], ["O", 0.6384, 0.2843, 0.9617], ["O", 0.2894, 0.6772, 0.9625], ["O", 0.2461, 0.3246, 0.7742], ["O", 0.4925, 0.8422, 0.7757], ["O", 0.8079, 0.6017, 0.638], ["P", 0.8301, 0.0435, 0.7979], ["O", 0.8428, 0.1533, 0.9647], ["O", 0.4963, 0.1377, 0.9195], ["O", 0.4564, 0.9905, 0.6336], ["O", 0.1981, 0.344, 0.9627], ["P", 0.3535, 0.4164, 0.6554], ["P", 0.2613, 0.019, 0.7915], ["P", 0.3514, 0.0556, 0.8499], ["O", 0.4175, 0.9387, 0.7217], ["O", 0.3316, 0.1316, 0.6346], ["P", 0.1996, 0.5772, 0.758], ["O", 0.4149, 0.1949, 0.866], ["Al", 0.5443, 0.2556, 0.8914], ["O", 0.4674, 0.0316, 0.8394], ["O", 0.1639, 0.8921, 0.9651], ["P", 0.4789, 0.0483, 0.6985], ["O", 0.691, 0.0215, 0.808], ["O", 0.0275, 0.4977, 0.6339], ["O", 0.0299, 0.1461, 0.6761], ["O", 0.3845, 0.4649, 0.9163], ["O", 0.0255, 0.3688, 0.6768], ["O", 0.0482, 0.0293, 0.8664], ["P", 0.1531, 0.5978, 0.9453], ["P", 0.8372, 0.0216, 0.9528], ["Al", 0.2606, 0.7649, 0.7213], ["P", 0.0167, 0.1283, 0.8497], ["O", 0.1578, 0.6892, 0.7557], ["P", 0.3592, 0.6768, 0.6656], ["O", 0.9094, 0.0365, 0.8259], ["O", 0.2714, 0.0753, 0.8234], ["O", 0.1199, 0.7056, 0.9307], ["Al", 0.0599, 0.8817, 0.8767], ["O", 0.1694, 0.5183, 0.9211], ["O", 0.9148, 0.707, 0.9573], ["Al", 0.4975, 0.9495, 0.8079], ["O", 0.8527, 0.2361, 0.6383], ["O", 0.0202, 0.924, 0.687], ["O", 0.7405, 0.6038, 0.7766], ["Al", 0.2114, 0.3868, 0.928], ["O", 0.6444, 0.3413, 0.6341], ["O", 0.9202, 0.1749, 0.7821], ["Al", 0.7491, 0.5849, 0.8982], ["O", 0.302, 0.6212, 0.7329], ["O", 0.7022, 0.8883, 0.9609], ["O", 0.347, 0.008, 0.6773], ["Al", 0.7089, 0.7201, 0.7943], ["P", 0.8365, 0.6988, 0.8516], ["P", 0.8553, 0.3954, 0.8867], ["O", 0.9746, 0.9735, 0.6374], ["O", 0.0818, 0.4291, 0.7614], ["P", 0.9489, 0.9855, 0.6688], ["O", 0.1929, 0.8684, 0.6362], ["O", 0.8516, 0.7661, 0.8827], ["O", 0.9647, 0.0105, 0.9619], ["O", 0.8338, 0.4171, 0.6685], ["O", 0.5154, 0.7689, 0.6703], ["P", 0.9297, 0.1861, 0.902], ["O", 0.3716, 0.3015, 0.7309], ["O", 0.4291, 0.7769, 0.8241], ["O", 0.0807, 0.2429, 0.9093], ["O", 0.9134, 0.6574, 0.6923], ["O", 0.5308, 0.6522, 0.7961], ["O", 0.7034, 0.3572, 0.7747], ["O", 0.2231, 0.3329, 0.6367], ["O", 0.3785, 0.334, 0.6776], ["P", 0.9961, 0.7889, 0.7074], ["O", 0.6871, 0.9664, 0.6275], ["P", 0.3584, 0.3008, 0.7625], ["O", 0.6501, 0.6413, 0.92], ["P", 0.5257, 0.4995, 0.928], ["O", 0.4951, 0.0205, 0.9636], ["O", 0.286, 0.5961, 0.7872], ["P", 0.5015, 0.1532, 0.9515], ["O", 0.9925, 0.7525, 0.8473], ["O", 0.8194, 0.9058, 0.7822], ["O", 0.574, 0.4086, 0.9103], ["O", 0.8739, 0.2841, 0.91], ["O", 0.3211, 0.6741, 0.6344], ["Al", 0.9873, 0.9362, 0.7599], ["P", 0.9331, 0.3768, 0.6531], ["O", 0.9268, 0.8072, 0.7345], ["P", 0.3305, 0.9992, 0.6445], ["O", 0.8493, 0.1623, 0.7075], ["P", 0.0581, 0.7992, 0.9426], ["O", 0.0599, 0.8765, 0.9161], ["O", 0.1475, 0.8347, 0.7141], ["O", 0.8993, 0.138, 0.871], ["O", 0.4985, 0.4011, 0.7775], ["O", 0.6376, 0.4634, 0.7323], ["O", 0.968, 0.4421, 0.8662], ["O", 0.7966, 0.924, 0.6764], ["O", 0.704, 0.2928, 0.8778], ["O", 0.1079, 0.9289, 0.785], ["P", 0.4358, 0.7153, 0.7952], ["O", 0.2415, 0.9418, 0.8688], ["P", 0.9943, 0.2384, 0.6979], ["P", 0.7294, 0.464, 0.6546], ["O", 0.8407, 0.0438, 0.9194], ["O", 0.0267, 0.5045, 0.9638], ["O", 0.7735, 0.7477, 0.8292], ["O", 0.0536, 0.0981, 0.7489]]}, "structure_after_r2scan": {"lattice_angstrom": [[9.567, 5.524, 0.0], [-9.567, 5.524, 0.0], [0.0, 0.0, 46.962]], "sites_fractional": [["Ga", 0.0017, 0.4974, 0.5946], ["Ga", 0.1642, 0.8309, 0.5958], ["Ga", 0.9988, 0.9975, 0.5984], ["Ga", 0.1689, 0.3329, 0.5977], ["Ga", 0.3324, 0.6669, 0.5961], ["Ga", 0.3322, 0.1637, 0.5954], ["Ga", 0.4962, 0.5007, 0.5968], ["Ga", 0.6699, 0.8519, 0.5999], ["Ga", 0.4958, 0.9971, 0.5963], ["Ga", 0.6626, 0.3302, 0.5957], ["Ga", 0.8248, 0.6566, 0.5996], ["Ga", 0.818, 0.153, 0.6012], ["N", 0.1662, 0.6668, 0.5827], ["N", 0.3298, 0.9972, 0.5815], ["N", 0.1645, 0.1637, 0.5843], ["N", 0.3309, 0.5002, 0.583], ["N", 0.4987, 0.8328, 0.5835], ["N", 0.4967, 0.3341, 0.583], ["N", 0.6653, 0.6736, 0.5867], ["N", 0.8399, 0.0032, 0.5833], ["N", 0.6621, 0.1635, 0.5837], ["N", 0.8321, 0.4973, 0.5834], ["N", 0.9924, 0.8261, 0.5855], ["N", 0.9989, 0.3264, 0.5846], ["Ga", 0.1671, 0.6672, 0.5416], ["Ga", 0.3334, 0.9997, 0.5412], ["Ga", 0.1657, 0.1661, 0.5426], ["Ga", 0.3326, 0.4997, 0.5419], ["Ga", 0.5005, 0.8334, 0.5422], ["Ga", 0.4993, 0.3334, 0.5418], ["Ga", 0.667, 0.669, 0.5437], ["Ga", 0.8345, 0.0011, 0.5425], ["Ga", 0.667, 0.1661, 0.5424], ["Ga", 0.8332, 0.5002, 0.5421], ["Ga", 0.9983, 0.8323, 0.5431], ["Ga", 0.9996, 0.3308, 0.5431], ["N", 0.0, 0.5, 0.5285], ["N", 0.1667, 0.8333, 0.5285], ["N", 0.0, 0.0, 0.5285], ["N", 0.1667, 0.3333, 0.5285], ["N", 0.3333, 0.6667, 0.5285], ["N", 0.3333, 0.1667, 0.5285], ["N", 0.5, 0.5, 0.5285], ["N", 0.6667, 0.8333, 0.5285], ["N", 0.5, 0.0, 0.5285], ["N", 0.6667, 0.3333, 0.5285], ["N", 0.8333, 0.6667, 0.5285], ["N", 0.8333, 0.1667, 0.5285], ["Ga", 0.0, 0.5, 0.4868], ["Ga", 0.1667, 0.8333, 0.4868], ["Ga", 0.0, 0.0, 0.4868], ["Ga", 0.1667, 0.3333, 0.4868], ["Ga", 0.3333, 0.6667, 0.4868], ["Ga", 0.3333, 0.1667, 0.4868], ["Ga", 0.5, 0.5, 0.4868], ["Ga", 0.6667, 0.8333, 0.4868], ["Ga", 0.5, 0.0, 0.4868], ["Ga", 0.6667, 0.3333, 0.4868], ["Ga", 0.8333, 0.6667, 0.4868], ["Ga", 0.8333, 0.1667, 0.4868], ["N", 0.1667, 0.6667, 0.4732], ["N", 0.3333, 1.0, 0.4732], ["N", 0.1667, 0.1667, 0.4732], ["N", 0.3333, 0.5, 0.4732], ["N", 0.5, 0.8333, 0.4732], ["N", 0.5, 0.3333, 0.4732], ["N", 0.6667, 0.6667, 0.4732], ["N", 0.8333, 1.0, 0.4732], ["N", 0.6667, 0.1667, 0.4732], ["N", 0.8333, 0.5, 0.4732], ["N", 0.0, 0.8333, 0.4732], ["N", 1.0, 0.3333, 0.4732], ["Ga", 0.1667, 0.6667, 0.4315], ["Ga", 0.3333, 1.0, 0.4315], ["Ga", 0.1667, 0.1667, 0.4315], ["Ga", 0.3333, 0.5, 0.4315], ["Ga", 0.5, 0.8333, 0.4315], ["Ga", 0.5, 0.3333, 0.4315], ["Ga", 0.6667, 0.6667, 0.4315], ["Ga", 0.8333, 1.0, 0.4315], ["Ga", 0.6667, 0.1667, 0.4315], ["Ga", 0.8333, 0.5, 0.4315], ["Ga", 0.0, 0.8333, 0.4315], ["Ga", 1.0, 0.3333, 0.4315], ["N", 0.0, 0.5, 0.4179], ["N", 0.1667, 0.8333, 0.4179], ["N", 0.0, 0.0, 0.4179], ["N", 0.1667, 0.3333, 0.4179], ["N", 0.3333, 0.6667, 0.4179], ["N", 0.3333, 0.1667, 0.4179], ["N", 0.5, 0.5, 0.4179], ["N", 0.6667, 0.8333, 0.4179], ["N", 0.5, 0.0, 0.4179], ["N", 0.6667, 0.3333, 0.4179], ["N", 0.8333, 0.6667, 0.4179], ["N", 0.8333, 0.1667, 0.4179], ["Ga", 0.0, 0.5, 0.3762], ["Ga", 0.1667, 0.8333, 0.3762], ["Ga", 0.0, 0.0, 0.3762], ["Ga", 0.1667, 0.3333, 0.3762], ["Ga", 0.3333, 0.6667, 0.3762], ["Ga", 0.3333, 0.1667, 0.3762], ["Ga", 0.5, 0.5, 0.3762], ["Ga", 0.6667, 0.8333, 0.3762], ["Ga", 0.5, 0.0, 0.3762], ["Ga", 0.6667, 0.3333, 0.3762], ["Ga", 0.8333, 0.6667, 0.3762], ["Ga", 0.8333, 0.1667, 0.3762], ["N", 0.1667, 0.6667, 0.3626], ["N", 0.3333, 1.0, 0.3626], ["N", 0.1667, 0.1667, 0.3626], ["N", 0.3333, 0.5, 0.3626], ["N", 0.5, 0.8333, 0.3626], ["N", 0.5, 0.3333, 0.3626], ["N", 0.6667, 0.6667, 0.3626], ["N", 0.8333, 1.0, 0.3626], ["N", 0.6667, 0.1667, 0.3626], ["N", 0.8333, 0.5, 0.3626], ["N", 0.0, 0.8333, 0.3626], ["N", 1.0, 0.3333, 0.3626], ["H", 0.3333, 1.0, 0.3409], ["H", 0.1667, 0.1667, 0.3409], ["H", 0.3333, 0.5, 0.3409], ["H", 0.5, 0.8333, 0.3409], ["H", 0.6667, 0.6667, 0.3409], ["H", 0.6667, 0.1667, 0.3409], ["H", 0.8333, 0.5, 0.3409], ["H", 0.0, 0.8333, 0.3409], ["H", 1.0, 0.3333, 0.3409], ["Ga", 0.0018, 0.5, 0.0021], ["Ga", 0.1688, 0.841, 0.0022], ["Ga", 0.9996, 0.0028, 0.0009], ["Ga", 0.1687, 0.3342, 0.9992], ["Ga", 0.3282, 0.6673, 0.0002], ["Ga", 0.3358, 0.167, 1.0], ["Ga", 0.5004, 0.4983, 0.9989], ["Ga", 0.6696, 0.8371, 0.0001], ["Ga", 0.501, 0.0004, 0.0022], ["Ga", 0.6637, 0.3295, 0.9996], ["Ga", 0.8443, 0.6723, 0.9969], ["Ga", 0.8348, 0.1687, 0.0035], ["N", 0.1652, 0.6713, 0.0147], ["N", 0.3354, 0.0022, 0.0153], ["N", 0.169, 0.1664, 0.0131], ["N", 0.3374, 0.5047, 0.0129], ["N", 0.4996, 0.8311, 0.0128], ["N", 0.501, 0.3352, 0.0139], ["N", 0.6721, 0.6682, 0.0105], ["N", 0.8333, 1.0, 0.0157], ["N", 0.6681, 0.1678, 0.0151], ["N", 0.8317, 0.5002, 0.0117], ["N", 0.9986, 0.8362, 0.0142], ["N", 0.0034, 0.3349, 0.0147], ["Ga", 0.1669, 0.6677, 0.0559], ["Ga", 0.3335, 0.0007, 0.056], ["Ga", 0.1673, 0.1666, 0.0549], ["Ga", 0.3342, 0.5005, 0.0548], ["Ga", 0.5, 0.8328, 0.0551], ["Ga", 0.5, 0.3335, 0.0552], ["Ga", 0.6679, 0.6667, 0.054], ["Ga", 0.8335, 0.9997, 0.0563], ["Ga", 0.6668, 0.1672, 0.056], ["Ga", 0.8324, 0.5002, 0.0546], ["Ga", 0.9991, 0.8335, 0.0555], ["Ga", 0.0012, 0.3335, 0.0558], ["N", 0.0, 0.5, 0.0689], ["N", 0.1667, 0.8333, 0.0689], ["N", 0.0, 0.0, 0.0689], ["N", 0.1667, 0.3333, 0.0689], ["N", 0.3333, 0.6667, 0.0689], ["N", 0.3333, 0.1667, 0.0689], ["N", 0.5, 0.5, 0.0689], ["N", 0.6667, 0.8333, 0.0689], ["N", 0.5, 0.0, 0.0689], ["N", 0.6667, 0.3333, 0.0689], ["N", 0.8333, 0.6667, 0.0689], ["N", 0.8333, 0.1667, 0.0689], ["Ga", 0.0, 0.5, 0.1106], ["Ga", 0.1667, 0.8333, 0.1106], ["Ga", 0.0, 0.0, 0.1106], ["Ga", 0.1667, 0.3333, 0.1106], ["Ga", 0.3333, 0.6667, 0.1106], ["Ga", 0.3333, 0.1667, 0.1106], ["Ga", 0.5, 0.5, 0.1106], ["Ga", 0.6667, 0.8333, 0.1106], ["Ga", 0.5, 0.0, 0.1106], ["Ga", 0.6667, 0.3333, 0.1106], ["Ga", 0.8333, 0.6667, 0.1106], ["Ga", 0.8333, 0.1667, 0.1106], ["N", 0.1667, 0.6667, 0.1242], ["N", 0.3333, 1.0, 0.1242], ["N", 0.1667, 0.1667, 0.1242], ["N", 0.3333, 0.5, 0.1242], ["N", 0.5, 0.8333, 0.1242], ["N", 0.5, 0.3333, 0.1242], ["N", 0.6667, 0.6667, 0.1242], ["N", 0.8333, 1.0, 0.1242], ["N", 0.6667, 0.1667, 0.1242], ["N", 0.8333, 0.5, 0.1242], ["N", 0.0, 0.8333, 0.1242], ["N", 1.0, 0.3333, 0.1242], ["Ga", 0.1667, 0.6667, 0.1659], ["Ga", 0.3333, 1.0, 0.1659], ["Ga", 0.1667, 0.1667, 0.1659], ["Ga", 0.3333, 0.5, 0.1659], ["Ga", 0.5, 0.8333, 0.1659], ["Ga", 0.5, 0.3333, 0.1659], ["Ga", 0.6667, 0.6667, 0.1659], ["Ga", 0.8333, 1.0, 0.1659], ["Ga", 0.6667, 0.1667, 0.1659], ["Ga", 0.8333, 0.5, 0.1659], ["Ga", 0.0, 0.8333, 0.1659], ["Ga", 1.0, 0.3333, 0.1659], ["N", 0.0, 0.5, 0.1795], ["N", 0.1667, 0.8333, 0.1795], ["N", 0.0, 0.0, 0.1795], ["N", 0.1667, 0.3333, 0.1795], ["N", 0.3333, 0.6667, 0.1795], ["N", 0.3333, 0.1667, 0.1795], ["N", 0.5, 0.5, 0.1795], ["N", 0.6667, 0.8333, 0.1795], ["N", 0.5, 0.0, 0.1795], ["N", 0.6667, 0.3333, 0.1795], ["N", 0.8333, 0.6667, 0.1795], ["N", 0.8333, 0.1667, 0.1795], ["Ga", 0.0, 0.5, 0.2212], ["Ga", 0.1667, 0.8333, 0.2212], ["Ga", 0.0, 0.0, 0.2212], ["Ga", 0.1667, 0.3333, 0.2212], ["Ga", 0.3333, 0.6667, 0.2212], ["Ga", 0.3333, 0.1667, 0.2212], ["Ga", 0.5, 0.5, 0.2212], ["Ga", 0.6667, 0.8333, 0.2212], ["Ga", 0.5, 0.0, 0.2212], ["Ga", 0.6667, 0.3333, 0.2212], ["Ga", 0.8333, 0.6667, 0.2212], ["Ga", 0.8333, 0.1667, 0.2212], ["N", 0.1667, 0.6667, 0.2348], ["N", 0.3333, 1.0, 0.2348], ["N", 0.1667, 0.1667, 0.2348], ["N", 0.3333, 0.5, 0.2348], ["N", 0.5, 0.8333, 0.2348], ["N", 0.5, 0.3333, 0.2348], ["N", 0.6667, 0.6667, 0.2348], ["N", 0.8333, 1.0, 0.2348], ["N", 0.6667, 0.1667, 0.2348], ["N", 0.8333, 0.5, 0.2348], ["N", 0.0, 0.8333, 0.2348], ["N", 1.0, 0.3333, 0.2348], ["H", 0.3333, 1.0, 0.2566], ["H", 0.1667, 0.1667, 0.2566], ["H", 0.3333, 0.5, 0.2566], ["H", 0.5, 0.8333, 0.2566], ["H", 0.6667, 0.6667, 0.2566], ["H", 0.6667, 0.1667, 0.2566], ["H", 0.8333, 0.5, 0.2566], ["H", 0.0, 0.8333, 0.2566], ["H", 1.0, 0.3333, 0.2566], ["O", 0.2979, 0.15, 0.7726], ["O", 0.9982, 0.2755, 0.7208], ["O", 0.3384, 0.53, 0.6738], ["Al", 0.0228, 0.2481, 0.7582], ["O", 0.3231, 0.9561, 0.7901], ["P", 0.6155, 0.4422, 0.7645], ["O", 0.3736, 0.1629, 0.9617], ["O", 0.6157, 0.4404, 0.6785], ["O", 0.2969, 0.7254, 0.6852], ["O", 0.7224, 0.5333, 0.8599], ["Al", 0.6664, 0.9622, 0.6678], ["O", 0.1006, 0.2445, 0.8378], ["O", 0.516, 0.4737, 0.9601], ["O", 0.842, 0.4983, 0.9075], ["O", 0.4915, 0.1774, 0.7079], ["Al", 0.4828, 0.3354, 0.7049], ["O", 0.545, 0.9998, 0.687], ["O", 0.471, 0.4883, 0.6356], ["O", 0.6349, 0.2797, 0.9613], ["O", 0.2871, 0.6733, 0.9617], ["O", 0.203, 0.318, 0.771], ["O", 0.4565, 0.8264, 0.7761], ["O", 0.7831, 0.5962, 0.6379], ["P", 0.7909, 0.0267, 0.7992], ["O", 0.8375, 0.1466, 0.9645], ["O", 0.492, 0.1303, 0.9194], ["O", 0.4501, 0.9933, 0.6344], ["O", 0.1885, 0.3375, 0.9622], ["P", 0.343, 0.4121, 0.6552], ["P", 0.2359, 0.0236, 0.7929], ["P", 0.3341, 0.0565, 0.8504], ["O", 0.3589, 0.9241, 0.7245], ["O", 0.3175, 0.1247, 0.6341], ["P", 0.1626, 0.563, 0.7599], ["O", 0.4022, 0.1936, 0.8673], ["Al", 0.5368, 0.248, 0.8914], ["O", 0.4458, 0.0287, 0.8392], ["O", 0.1604, 0.8863, 0.9642], ["P", 0.4377, 0.0259, 0.7007], ["O", 0.6513, 0.0021, 0.8092], ["O", 0.0273, 0.5174, 0.6341], ["O", 0.024, 0.1404, 0.6793], ["O", 0.3756, 0.4534, 0.9161], ["O", 0.0116, 0.3606, 0.6737], ["O", 0.0215, 0.0151, 0.8651], ["P", 0.1502, 0.5935, 0.9447], ["P", 0.8328, 0.0153, 0.9527], ["Al", 0.2297, 0.739, 0.7206], ["P", 0.9891, 0.1131, 0.8485], ["O", 0.1409, 0.6884, 0.7585], ["P", 0.3757, 0.6852, 0.6651], ["O", 0.8698, 0.018, 0.827], ["O", 0.2575, 0.0847, 0.8246], ["O", 0.115, 0.6999, 0.93], ["Al", 0.041, 0.8725, 0.8762], ["O", 0.1651, 0.5135, 0.9205], ["O", 0.9108, 0.7, 0.9574], ["Al", 0.4608, 0.9383, 0.8076], ["O", 0.8419, 0.2625, 0.6342], ["O", 0.0272, 0.9216, 0.688], ["O", 0.6992, 0.5989, 0.7739], ["Al", 0.2032, 0.3796, 0.9275], ["O", 0.638, 0.3361, 0.6341], ["O", 0.8762, 0.1611, 0.7841], ["Al", 0.7383, 0.5757, 0.8978], ["O", 0.2464, 0.5855, 0.7322], ["O", 0.6983, 0.8813, 0.9607], ["O", 0.3169, 0.9941, 0.6773], ["Al", 0.6774, 0.7103, 0.7953], ["P", 0.8232, 0.6852, 0.8509], ["P", 0.8471, 0.388, 0.8875], ["O", 0.9881, 0.9836, 0.6384], ["O", 0.0386, 0.4201, 0.7649], ["P", 0.9513, 0.979, 0.6697], ["O", 0.1854, 0.8605, 0.6349], ["O", 0.8374, 0.7542, 0.8819], ["O", 0.9611, 0.0051, 0.9616], ["O", 0.8315, 0.4322, 0.6688], ["O", 0.5329, 0.7761, 0.666], ["P", 0.9211, 0.1809, 0.9022], ["O", 0.3329, 0.289, 0.7292], ["O", 0.3803, 0.7663, 0.8242], ["O", 0.0735, 0.2371, 0.9083], ["O", 0.8337, 0.6678, 0.6928], ["O", 0.5039, 0.6519, 0.8014], ["O", 0.6518, 0.3482, 0.7793], ["O", 0.2098, 0.3398, 0.6368], ["O", 0.3539, 0.318, 0.6767], ["P", 0.9632, 0.7694, 0.7064], ["O", 0.6975, 0.9844, 0.629], ["P", 0.3172, 0.295, 0.7606], ["O", 0.6394, 0.633, 0.9193], ["P", 0.5173, 0.4911, 0.9279], ["O", 0.4927, 0.0156, 0.9636], ["O", 0.2614, 0.5763, 0.7867], ["P", 0.4983, 0.1477, 0.9513], ["O", 0.9795, 0.7416, 0.8468], ["O", 0.7844, 0.8939, 0.7828], ["O", 0.5664, 0.4003, 0.9106], ["O", 0.8653, 0.2774, 0.9112], ["O", 0.3218, 0.6714, 0.6347], ["Al", 0.9636, 0.9328, 0.7612], ["P", 0.9265, 0.3921, 0.6515], ["O", 0.946, 0.8117, 0.7368], ["P", 0.3179, 0.9931, 0.6444], ["O", 0.7946, 0.1317, 0.6863], ["P", 0.0522, 0.7922, 0.9421], ["O", 0.0471, 0.8661, 0.9158], ["O", 0.0851, 0.7432, 0.7053], ["O", 0.8849, 0.1354, 0.8713], ["O", 0.4549, 0.4039, 0.7752], ["O", 0.6035, 0.4394, 0.7324], ["O", 0.9611, 0.4352, 0.8674], ["O", 0.7978, 0.909, 0.6757], ["O", 0.6966, 0.2845, 0.8781], ["O", 0.0802, 0.9359, 0.7885], ["P", 0.4008, 0.7038, 0.7968], ["O", 0.223, 0.9412, 0.8687], ["P", 0.9481, 0.2182, 0.6921], ["P", 0.7114, 0.4591, 0.6549], ["O", 0.8353, 0.0368, 0.9194], ["O", 0.0244, 0.5011, 0.9634], ["O", 0.7592, 0.731, 0.8282], ["O", 0.0106, 0.0893, 0.7491]]}, "definitions": "The barrier for holes is the channel's valence edge less the insulator's, and that for electrons is the insulator's conduction edge less the channel's. By our own rule, the glass's valence edge passes over one filled level for every 20 anions, which in oxides usually puts it 0.2 to 0.7 eV under the highest, and with nitrogen can put it further. Its conduction edge passes over up to as many empty levels that are spread over fewer than ten atoms.", "run_times": ["r²SCAN and HSE06 on the channel's crystal (4 atoms): 11 s on 16 vCPUs (Intel Xeon).", "melt, quench and vibrations of the glass with PET-MAD, 6 runs (115 atoms): 2,138 to 3,183 s each on 4 vCPUs (AMD EPYC).", "r²SCAN relaxation of the glass in the DFT code, 6 runs (115 atoms): 130 to 1,609 s each on 16 vCPUs (AMD EPYC, Intel Xeon).", "levels of the glass in the DFT code, once with HSE06 and twice with dielectric-dependent PBE0, 6 runs (115 atoms): 221 to 770 s each on 16 vCPUs (AMD EPYC, Intel Xeon).", "melt and quench of the insulator on the channel with PET-MAD, 10 runs (292 atoms): 754 to 2,223 s each on 16 vCPUs (AMD EPYC, Intel Xeon).", "r²SCAN relaxation of the stack in the DFT code, 10 runs (382 atoms): 511 to 1,239 s each on 16 vCPUs (AMD EPYC, Intel Xeon)."]}